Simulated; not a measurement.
{"formula": "PtF4", "space_group": "Fdd2", "property": "point defect", "of": {"defect": "F vacancy", "site": ["F", "16b", 0.1181, 0.0858, 0.7768]}, "method": {"name": "DD-RSH-CAM supercell at one k-point, with the atoms held where r²SCAN left them after a search in PBEsol, and corrected for its size", "program": "VASP 6.6.1, with our DFT code for the band gap and the permittivities, and pydefect 0.10.1 for the correction", "known_error": "Seven anion vacancies' levels were 0.2 eV from measured ones on average."}, "notes": ["The remaining notes are on the crystal's structure and ground state.", "In our tests on compounds of Rh, Ir, Pd, Pt or Au with oxygen or a halogen, the gap in r²SCAN was typically 30 to 50% narrower than HSE06's, which may itself be too wide.", "With spin–orbit coupling a gap in r²SCAN is usually too narrow, so it needn't be nearer the real one than the gap without."], "caution": "Some of these results are doubtful; see the notes after them.", "structure": {"cell": {"a": 9.289, "b": 9.564, "c": 5.739}, "sites": [["Pt", "8a", 0, 0, 0], ["F", "16b", 0.1181, 0.0858, 0.7768], ["F", "16b", 0.1199, 0.0878, 0.2601]], "relaxed_in": "r²SCAN", "starting_structure": "a measured one from the Crystallography Open Database"}, "values": {"host_band_gap_eV": 6.03, "stable_charges": [1, 0, -1], "transition_levels": [{"charges": "+1/0", "above_valence_band_eV": 0.71, "below_conduction_band_eV": 5.32}, {"charges": "0/-1", "above_valence_band_eV": 4.94, "below_conduction_band_eV": 1.09}]}, "ground_state": {"method": "r²SCAN", "program": "our DFT code", "energy_above_hull_meV_per_atom": 0, "magnetic_order": "none"}, "notes_on_the_results": {"notes": ["Charges from +1 to −1 were calculated, in a supercell of 60 atoms whose images lie 9.6 Å apart. There, at one mean-value k-point, away from Γ, VASP relaxed six defect structures with PBEsol, and then, with r²SCAN, the best at each charge that the defect held. A relaxation stops, often at its first step in the second functional, once it is predicted to gain under 4 meV more in the first or 8 meV in the second, and that gain is counted. One that runs out of steps may have up to 50 meV left. The size correction (after Kumagai and Oba) uses a static permittivity of 3.4 to 5.0 by axis. Of two sites it is on the one that is lowest at a charge of +1, by 1.48 eV in PBEsol. Its other charges were started only there, and on another site its levels may differ.", "VASP then ran DD-RSH-CAM on three of the defect's structures and on the perfect cell, with the atoms held. Those are the states that were stable in r²SCAN or might become so, and the hybrid hasn't tested any other charge. The valence-band top is the perfect cell's highest level, moved by r²SCAN's step from its k-point to the true top, and the gap of 6.0 eV is DD-RSH-CAM's by our DFT code. These values leave out spin–orbit coupling, which narrows the ground state's gap by 0.13 eV. DD-RSH-CAM's share of exact exchange falls from 100% at short range to 28% at long range, which is the inverse of the crystal's electronic permittivity, and is half way between at 0.4 Å. Where a band edge is made of d levels whose shell isn't full, DD-RSH-CAM's gap can be far too wide: by 1 to 3 eV in the monoxides from MnO to NiO (Liu et al., 2020, J. Phys.: Condens. Matter 32, 015502). In our tests it is 0.7 eV too wide in TiO₂, whose shell is empty, and in LiCoO₂, whose cobalt has no moment, it is 6.5 eV where HSE06 gives 4.2.", "As the Fermi level rises through the gap, the defect's charge goes from +1 to 0, then −1. (+1/0) lies 0.71 eV above the valence-band top and 5.32 eV below the conduction-band bottom. (0/−1) lies 4.94 eV above the valence-band top and 1.09 eV below the conduction-band bottom.", "Counting from the valence-band top, the study from r²SCAN's energies, in HSE06's gap of 3.4 eV, has (0/−1) at 2.81 eV. That puts (0/−1) 0.62 eV below HSE06's conduction-band bottom.", "At a charge of +1, its nearest Pt (at first 1.88 Å away) moves by under 0.05 Å on average. At a charge of 0, with one unpaired electron and 86% of the atoms' spin on one Pt, its nearest Pt (at first 1.88 Å away) moves about 0.05 Å inwards. At a charge of −1, its nearest Pt (at first 1.88 Å away) moves about 0.2 Å inwards.", "At a charge of +1, DD-RSH-CAM leaves a force of 3.3 eV/Å, net of any in the perfect cell, on an atom, so that state might gain up to some tenths of an eV by relaxing."]}, "run_times": {"this_property": ["Our DFT code, r²SCAN DFPT permittivity and Born charges with their ground state (10 atoms, 5×5×5 k-mesh, further k-points of its own for the field's response): 13 s on 16 vCPUs (AMD EPYC).", "Our DFT code, RPA@r²SCAN dielectric matrix at one q-point with its ground state (10 atoms, 4 k-points, 1,144 empty bands, 150 eV screening cutoff): 32 s on 16 vCPUs (AMD EPYC).", "Our DFT code, DD-RSH-CAM single point (10 atoms, 105 k-points): 53 s on 16 vCPUs (AMD EPYC).", "Our DFT code, DD-RSH-CAM's screened stand-in single point with band energies (10 atoms, 105 k-points, bands at 3 k-points): 77 s on 16 vCPUs (AMD EPYC).", "Our DFT code, r²SCAN single point (10 atoms, 72 k-points): 7 s on 4 vCPUs (AMD EPYC).", "Our DFT code, HSE06 single point with band energies (10 atoms, 105 k-points, bands at 3 k-points): 53 s on 16 vCPUs (AMD EPYC).", "Our DFT code, r²SCAN single point with band energies (10 atoms, 189 k-points, bands at 4 k-points): 26 s on 4 vCPUs (Intel Xeon).", "Our DFT code, r²SCAN DFPT Γ-point phonons, permittivity and Born charges with their ground state (10 atoms, 5×5×5 k-mesh, further k-points of its own for the field's response): 24 s on 16 vCPUs (AMD EPYC).", "pydefect, finite-size charge corrections, 8 runs: 2 to 3 s each on 4 vCPUs (AMD EPYC), summing to 22 s.", "Its runs, timed or not, include those on the perfect crystal, and the semilocal search for the defect's structures."]}}